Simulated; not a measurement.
{"series": "The step along [010] on fcc Co(100)", "what_changes": "the terraces' width", "about": "These values are gathered from the members' own records, and the series may have further members that aren't given here. A pair of members is compared in the methods that have both. The methods disagree on it if two put it in opposite orders, each by more than any stated margin, and it's otherwise too close to tell if one is within that margin. Signs are counted likewise. A percentage is null where the mean size is within the margin. Agreement between methods doesn't show that they're right.", "quantities": [{"quantity": "the step's energy, in meV/Å", "methods_and_checks": ["Single points in VASP on PBEsol's structures, each stretched to the method's own bulk lattice, at 0 K and with no reconstruction. The slabs are about 18 Å thick, with 0.3 eV of smearing. The method missed our check against 13 measured step energies: r²SCAN+rVV10 was within 20% on Cu, Ag, Pt and Pb, but far off on TiN(111) and Nb(110). Its dipoles were 28% and 76% under two measured ones. For cobalt, r²SCAN+rVV10 may be unreliable. Unlike PBEsol, RPBE and the LDA, it puts the fcc crystal below the hcp one in our runs, and its energies of steps on fcc Co(100) are 53 to 71% above PBEsol's."], "members": [{"member": "5.2 Å, on (301)", "note": "The single points leave forces of up to 0.37 eV/Å in r²SCAN+rVV10, so relaxing further in that method would change the energy more than usual.", "r²SCAN+rVV10": 179.3, "PBEsol": 115.3, "RPBE": 99.8, "LDA": 120.7}, {"member": "6.9 Å, on (401)", "r²SCAN+rVV10": 180.4, "PBEsol": 119.4, "RPBE": 103.4, "LDA": 123.5}, {"member": "8.7 Å, on (501)", "r²SCAN+rVV10": 181.6, "PBEsol": 118.0, "RPBE": 103.3, "LDA": 121.6}, {"member": "12.1 Å, on (701)", "r²SCAN+rVV10": 182.7, "PBEsol": 117.4, "RPBE": 102.9, "LDA": 121.0}], "agreement": {"margin": 3.0, "all methods": {"on_each_member's_sign": {"agree": 4, "disagree": 0}, "on_each_pair's_order": {"agree": 0, "disagree": 0, "too_close_to_tell": 6}}, "PBEsol against r²SCAN+rVV10": {"on_each_member's_sign": {"agree": 4, "disagree": 0}, "on_each_pair's_order": {"agree": 0, "disagree": 0, "too_close_to_tell": 6}, "mean_difference": -63.5, "mean_absolute_difference_as_percent_of_the_mean_size": 35.1, "mean_absolute_difference_in_changes_between_members_as_percent_of_their_mean_size": null}, "RPBE against r²SCAN+rVV10": {"on_each_member's_sign": {"agree": 4, "disagree": 0}, "on_each_pair's_order": {"agree": 1, "disagree": 0, "too_close_to_tell": 5}, "mean_difference": -78.7, "mean_absolute_difference_as_percent_of_the_mean_size": 43.5, "mean_absolute_difference_in_changes_between_members_as_percent_of_their_mean_size": null}, "LDA against r²SCAN+rVV10": {"on_each_member's_sign": {"agree": 4, "disagree": 0}, "on_each_pair's_order": {"agree": 0, "disagree": 0, "too_close_to_tell": 6}, "mean_difference": -59.3, "mean_absolute_difference_as_percent_of_the_mean_size": 32.8, "mean_absolute_difference_in_changes_between_members_as_percent_of_their_mean_size": null}}}, {"quantity": "the step's dipole, in debye for each period", "methods_and_checks": ["Single points in VASP on PBEsol's structures, each stretched to the method's own bulk lattice, at 0 K and with no reconstruction. The slabs are about 18 Å thick, with 0.3 eV of smearing. The method missed our check against 13 measured step energies: r²SCAN+rVV10 was within 20% on Cu, Ag, Pt and Pb, but far off on TiN(111) and Nb(110). Its dipoles were 28% and 76% under two measured ones. For cobalt, r²SCAN+rVV10 may be unreliable. Unlike PBEsol, RPBE and the LDA, it puts the fcc crystal below the hcp one in our runs, and its energies of steps on fcc Co(100) are 53 to 71% above PBEsol's."], "members": [{"member": "5.2 Å, on (301)", "note": "The single points leave forces of up to 0.37 eV/Å in r²SCAN+rVV10, so relaxing further in that method would change the energy more than usual.", "r²SCAN+rVV10": 0.06, "PBEsol": 0.163, "RPBE": 0.123, "LDA": 0.157}, {"member": "6.9 Å, on (401)", "PBEsol": 0.169, "RPBE": 0.127, "LDA": 0.167}, {"member": "8.7 Å, on (501)", "r²SCAN+rVV10": 0.107, "RPBE": 0.121, "LDA": 0.163}, {"member": "12.1 Å, on (701)", "r²SCAN+rVV10": 0.101, "RPBE": 0.118, "LDA": 0.16}], "agreement": {"margin": 0.02, "all methods": {"on_each_member's_sign": {"agree": 4, "disagree": 0}, "on_each_pair's_order": {"agree": 0, "disagree": 0, "too_close_to_tell": 6}}, "LDA against RPBE": {"on_each_member's_sign": {"agree": 4, "disagree": 0}, "on_each_pair's_order": {"agree": 0, "disagree": 0, "too_close_to_tell": 6}, "mean_difference": 0.0395, "mean_absolute_difference_as_percent_of_the_mean_size": 32.3, "mean_absolute_difference_in_changes_between_members_as_percent_of_their_mean_size": null}, "r²SCAN+rVV10 against RPBE": {"on_each_member's_sign": {"agree": 3, "disagree": 0}, "on_each_pair's_order": {"agree": 0, "disagree": 0, "too_close_to_tell": 3}, "mean_difference": -0.0313, "mean_absolute_difference_as_percent_of_the_mean_size": 26.0, "mean_absolute_difference_in_changes_between_members_as_percent_of_their_mean_size": null}, "PBEsol against RPBE": {"on_each_member's_sign": {"agree": 2, "disagree": 0}, "on_each_pair's_order": {"agree": 0, "disagree": 0, "too_close_to_tell": 1}, "mean_difference": 0.041, "mean_absolute_difference_as_percent_of_the_mean_size": 32.8, "mean_absolute_difference_in_changes_between_members_as_percent_of_their_mean_size": null}}}]}